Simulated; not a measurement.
{"formula": "Na3Sn2TaSe6", "space_group": "C2/m", "property": "effective masses", "method": {"name": "r²SCAN+rVV10 without spin–orbit coupling or phonons, as the bare bands' conductivity masses, averaged over each edge's carriers at 300 K", "program": "The DFT code and BoltzTraP2 26.3.1", "known_error": "In our tests against HSE06 with spin–orbit coupling, r²SCAN's mean masses were 8% off for the electrons of 12 semiconductors and 13% off for the holes of nine, which were mostly too light."}, "notes": ["A carrier's mass is the harmonic mean over directions.", "The distance to the next band is the least at one k-point, among the states within 0.1 eV of the edge.", "Spin–orbit coupling on its heavy atoms can change the masses markedly.", "Coordinates of k are in the reciprocal axes of the conventional cell."], "caution": "The crystal's structure or ground state is in some doubt; see the notes after the results.", "structure": {"cell": {"a": 7.136, "b": 12.361, "c": 7.058, "beta": 110.01}, "sites": [["Na", "2a", 0, 0, 0], ["Na", "4g", 0, 0.3246, 0], ["Sn", "4h", 0, 0.165, 0.5], ["Ta", "2d", 0, 0.5, 0.5], ["Se", "4i", 0.2768, 0, 0.7246], ["Se", "8j", 0.2256, 0.3495, 0.7253]], "relaxed_in": "r²SCAN+rVV10", "starting_structure": "a calculated one from the Alexandria database"}, "values": {"electron_mass_mₑ": 1.5, "electron_masses_by_direction_mₑ": {"along b": 1.1, "at 7° from a": 1.4, "at 7° from the normal to the ab plane": 2.3}, "electron_density_of_states_mass_mₑ": 4.0, "effective_density_of_conduction_states_at_300_K_per_cm3": 2e+20, "conduction_bottom_at": "zone-boundary point k = (0, 1, 0.5)", "distance_to_the_next_conduction_band_eV": 0.06, "hole_mass_mₑ": 0.16, "hole_masses_by_direction_mₑ": {"along a": 0.091, "along b": 0.14, "normal to the ab plane": 2.1}, "hole_density_of_states_mass_mₑ": 0.42, "effective_density_of_valence_states_at_300_K_per_cm3": 6.9e+18, "valence_top_at": "zone-boundary point k = (0, 1, 0)", "distance_to_the_next_valence_band_eV": 1.58}, "ground_state": {"method": "r²SCAN+rVV10", "program": "dft", "energy_above_hull_meV_per_atom": 0, "magnetic_order": "none"}, "notes_on_the_results": {"notes": ["The remaining notes are on the crystal's structure and ground state.", "In r²SCAN+rVV10, a gap as narrow as this crystal's is often half the real one, or less."]}, "run_times": {"this_property": ["r²SCAN+rVV10 single point with band energies, 6 runs (12 atoms, 100 k-points): from 9 s (bands at 64 k-points) to 29 s (bands at 265 k-points) on 16 vCPUs, summing to 1.9 min.", "BoltzTraP2, band interpolation and Boltzmann transport (12 atoms, 4 bands, 710 irreducible k-points): 34 s on 4 vCPUs (AMD EPYC).", "Together these used 32 vCPU-minutes."]}}